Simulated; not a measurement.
{"formula": "Ba2CuWO6", "space_group": "I4/mmm", "property": "electronic permittivity and Born charges", "method": {"name": "HSE06 perturbation theory, with the ions held, on the structure from r²SCAN, in its magnetic order and averaged over that order's domains", "program": "dft", "known_error": "In our tests of HSE06 on 15 magnetic insulators, beside four in which it gave no value or didn't finish, the electronic permittivity was typically 6% from the measured one, and no crystal's mean error was much over 10%, except in two compounds of Eu, whose values were 20 and 51% too high."}, "notes": ["The indices and the reflectance, at normal incidence, hold well below the gap and above the vibrations, and the polarisability is by Clausius and Mossotti's relation. A single permittivity is a mean over directions, and the single index and the reflectance follow from the mean electronic permittivity. The principal indices are listed lowest first, and the birefringence is their spread.", "Tensors have x along a and y in the plane of a and b, and a Born tensor is that of the atom at its site's listed position, with a row for each direction of the field. An element's sites are numbered in the structure's order.", "The structure's stability wasn't tested in HSE06.", "The values leave out spin–orbit coupling.", "The remaining notes are on the crystal's structure and ground state.", "A measured crystal that otherwise matches it is reported with a distortion to a lower symmetry, which the calculated one lacks.", "r²SCAN can choose the wrong magnetic order, or give one to a crystal that really has none."], "caution": "Some of these results are doubtful; see the notes after them.", "structure": {"cell": {"a": 5.543, "c": 8.779}, "sites": [["Ba", "4d", 0, 0.5, 0.25], ["Cu", "2a", 0, 0, 0], ["W", "2b", 0, 0, 0.5], ["O", "4e", 0, 0, 0.2821], ["O", "8h", 0.2536, 0.2536, 0]], "relaxed_in": "r²SCAN", "starting_structure": "a calculated one from the Materials Project"}, "values": {"electronic_permittivity": 4.56, "refractive_index": 2.13, "principal_refractive_indices": [2.056, 2.173, 2.173], "birefringence": 0.117, "reflectance_below_the_gap": 0.131, "electronic_polarisability_Å3_per_formula_unit": 17.5, "electronic_permittivity_tensor": [[4.72, 0, 0], [0, 4.72, 0], [0, 0, 4.23]], "born_charges_e": [{"site": "Ba", "mean": 2.81, "tensor": [[2.78, 0, 0], [0, 2.78, 0], [0, 0, 2.89]]}, {"site": "Cu", "mean": 2.79, "tensor": [[3.1, 0, 0], [0, 3.1, 0], [0, 0, 2.17]]}, {"site": "W", "mean": 7.44, "tensor": [[7.71, 0, 0], [0, 7.71, 0], [0, 0, 6.89]]}, {"site": "O1", "mean": -2.67, "tensor": [[-2.02, 0, 0], [0, -2.02, 0], [0, 0, -3.97]]}, {"site": "O2", "mean": -2.63, "tensor": [[-3.08, -1.4, 0], [-1.4, -3.08, 0], [0, 0, -1.72]]}]}, "ground_state": {"method": "r²SCAN", "program": "dft", "energy_above_hull_meV_per_atom": 12, "magnetic_order": "antiferromagnetic"}, "notes_on_the_results": {"notes": ["Where the gap without exact exchange is narrow or closed, as it is here, HSE06's electronic permittivity can be far off.", "The remaining notes are on the crystal's structure and ground state.", "Without a U, the gap in r²SCAN of a compound with moments on an open d shell can be several times too narrow."]}, "run_times": {"this_property": ["HSE06 single point (20 atoms, 32 k-points, spin-polarised): 59 s on 16 vCPUs (AMD EPYC).", "HSE06 DFPT permittivity and Born charges with their ground state (20 atoms, 32 k-points, spin-polarised): 18 min on 32 vCPUs (AMD EPYC).", "Together these used 9.7 vCPU-hours."]}}